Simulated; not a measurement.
{"formula": "Zn2(SO3)(SO4)", "space_group": "P-1", "property": "phonon spectrum", "method": {"name": "harmonic phonons by finite displacements in r²SCAN", "program": "The DFT code for the forces and phonopy 4.13 for the interpolation, with our own scripts for the force constants and sums", "known_error": "In our tests of r²SCAN on insulators without moments, the highest optical frequency at Γ, without any longitudinal shift, was typically 1.3% from the measured one (91 crystals) and the entropy at 298 K 1.2% (62), with nine in ten within about 6 and 4%, but one soft polar mode was 30% too low."}, "notes": ["The force constants are from frozen waves at 8 distinct wavevectors, on a superlattice that is at least 11 Å across.", "The LO–TO splitting is from Born charges and ε∞ found by perturbation theory with r²SCAN.", "The optical frequencies at Γ are without the shift of the longitudinal modes.", "The sums over the modes are given whether or not the crystal survives to each temperature, and leave out anharmonicity and thermal expansion.", "An instability between the calculated wavevectors could be missed, as could a weak one to a uniform strain.", "The Debye temperature is that of a Debye spectrum with the same mean frequency, and can lie far from the usual one, which rests on the sound waves.", "The dispersion's lines are in the reciprocal axes of the conventional cell, and run from Γ up to the wave that doubles the primitive cell. A point with * is interpolated, which is least sure for the lowest branches, and can make a real mode imaginary. At ζ = 0 the longitudinal modes have their shift for that direction.", "Wavevectors q are in the reciprocal axes of the conventional cell.", "The remaining notes are on the crystal's structure and ground state.", "The gap in r²SCAN is typically 20 to 30% too narrow, by our tests."], "structure": {"cell": {"a": 5.606, "b": 5.762, "c": 9.116, "alpha": 75.12, "beta": 73.52, "gamma": 84.88}, "sites": [["Zn", "2i", 0.1187, 0.2476, 0.016], ["Zn", "2i", 0.2245, 0.1015, 0.534], ["S", "2i", 0.0064, 0.5241, 0.6906], ["S", "2i", 0.4826, 0.9539, 0.8113], ["O", "2i", 0.0268, 0.796, 0.5985], ["O", "2i", 0.0813, 0.5339, 0.8433], ["O", "2i", 0.2098, 0.9787, 0.9001], ["O", "2i", 0.2267, 0.3972, 0.6024], ["O", "2i", 0.387, 0.832, 0.2092], ["O", "2i", 0.408, 0.2626, 0.1034], ["O", "2i", 0.4747, 0.9124, 0.6554]], "relaxed_in": "r²SCAN", "starting_structure": "a calculated one from the Alexandria database"}, "values": {"has_imaginary_modes": false, "highest_frequency_cm-1": 1306, "optical_frequencies_at_gamma_cm-1": [70, 74, 97, 99, 104, 115, 117, 118, 127, 128, 144, 150, 153, 156, 165, 171, 185, 192, 202, 205, 207, 215, 227, 229, 249, 250, 266, 290, 309, 316, 327, 375, 391, 428, 436, 450, 462, 490, 513, 558, 564, 577, 589, 618, 624, 628, 641, 647, 650, 743, 843, 848, 898, 898, 937, 953, 994, 1014, 1033, 1093, 1124, 1275, 1281], "highest_longitudinal_frequency_at_gamma_cm-1": 1306, "frequencies_at_zone_boundary_cm-1": {"q = (0, 0, 1/2)": [45, 45, 63, 64, 81, 93, 103, 104, 113, 123, 123, 133, 136, 140, 141, 147, 149, 166, 181, 189, 191, 192, 208, 208, 211, 220, 244, 252, 284, 289, 293, 297, 320, 329, 379, 391, 429, 438, 448, 461, 493, 511, 559, 565, 582, 587, 618, 624, 635, 635, 648, 650, 805, 807, 874, 888, 919, 946, 991, 1001, 1027, 1031, 1117, 1125, 1273, 1283], "q = (0, 1/2, 0)": [52, 70, 74, 82, 86, 95, 102, 110, 120, 122, 126, 128, 132, 144, 152, 154, 156, 161, 171, 189, 191, 196, 201, 208, 211, 230, 245, 251, 258, 273, 276, 301, 314, 323, 381, 398, 427, 432, 449, 462, 496, 520, 546, 567, 578, 588, 624, 628, 631, 641, 647, 648, 770, 802, 896, 901, 921, 939, 948, 997, 1010, 1054, 1109, 1110, 1280, 1305], "q = (1/2, 1/2, 0)": [52, 61, 69, 88, 90, 106, 110, 115, 125, 127, 128, 129, 131, 149, 151, 154, 156, 161, 170, 175, 192, 197, 203, 204, 214, 236, 243, 244, 257, 282, 286, 288, 326, 336, 368, 382, 431, 432, 448, 462, 500, 519, 544, 561, 578, 588, 617, 622, 629, 633, 653, 656, 772, 800, 886, 903, 909, 938, 969, 983, 1006, 1031, 1111, 1129, 1279, 1293], "q = (1/2, 0, 0)": [54, 67, 68, 74, 81, 100, 102, 106, 117, 121, 125, 127, 131, 146, 150, 155, 161, 167, 174, 180, 199, 200, 207, 210, 211, 217, 233, 243, 260, 272, 307, 313, 326, 337, 354, 386, 428, 431, 449, 461, 502, 516, 552, 555, 578, 590, 622, 626, 640, 644, 650, 652, 744, 846, 865, 894, 902, 936, 972, 986, 1004, 1037, 1119, 1143, 1275, 1285], "q = (1/2, 1/2, 1/2)": [57, 69, 77, 80, 91, 91, 109, 111, 126, 130, 135, 138, 139, 143, 149, 157, 157, 169, 177, 178, 185, 190, 199, 203, 216, 229, 246, 249, 264, 274, 281, 303, 326, 329, 370, 372, 427, 432, 448, 463, 502, 517, 549, 557, 581, 587, 618, 619, 632, 634, 649, 658, 751, 854, 861, 887, 920, 948, 956, 986, 1020, 1031, 1098, 1136, 1277, 1295], "q = (1/2, 0, 1/2)": [57, 66, 70, 77, 90, 92, 98, 103, 112, 116, 130, 132, 133, 134, 151, 153, 164, 174, 184, 188, 192, 204, 213, 214, 214, 218, 247, 249, 253, 264, 307, 315, 324, 329, 359, 379, 427, 432, 443, 462, 503, 516, 550, 557, 580, 587, 624, 626, 638, 640, 650, 650, 798, 812, 874, 884, 899, 950, 958, 992, 1002, 1048, 1108, 1148, 1274, 1285], "q = (0, 1/2, 1/2)": [61, 64, 72, 78, 79, 88, 104, 111, 118, 124, 125, 126, 139, 141, 144, 151, 175, 176, 179, 184, 189, 202, 206, 208, 213, 223, 250, 255, 262, 270, 275, 302, 316, 316, 381, 382, 424, 437, 443, 462, 499, 519, 558, 558, 580, 586, 623, 628, 632, 638, 648, 648, 752, 851, 873, 891, 924, 942, 979, 980, 1008, 1064, 1088, 1124, 1281, 1301]}, "dispersion_cm-1": {"(ζ, 0, 0)": {"ζ = 0": [0, 0, 0, 71, 74, 99, 105, 106, 115, 117, 118, 128, 135, 144, 151, 156, 165, 171, 181, 185, 196, 202, 206, 207, 215, 229, 230, 250, 250, 266, 290, 310, 327, 344, 375, 392, 428, 436, 450, 462, 490, 513, 558, 564, 577, 589, 624, 625, 637, 641, 647, 650, 744, 843, 848, 898, 933, 939, 953, 994, 1030, 1033, 1124, 1127, 1275, 1285], "ζ = 1/4*": [33, 39, 64, 72, 81, 94, 102, 106, 109, 117, 125, 128, 140, 143, 147, 157, 161, 172, 177, 182, 194, 199, 204, 209, 215, 224, 234, 245, 259, 270, 295, 309, 327, 344, 364, 389, 428, 434, 449, 462, 495, 515, 555, 560, 577, 590, 620, 629, 639, 641, 649, 651, 744, 844, 854, 896, 917, 936, 966, 991, 1013, 1037, 1121, 1137, 1275, 1285], "ζ = 1/2": [54, 67, 68, 74, 81, 100, 102, 106, 117, 121, 125, 127, 131, 146, 150, 155, 161, 167, 174, 180, 199, 200, 207, 210, 211, 217, 233, 243, 260, 272, 307, 313, 326, 337, 354, 386, 428, 431, 449, 461, 502, 516, 552, 555, 578, 590, 622, 626, 640, 644, 650, 652, 744, 846, 865, 894, 902, 936, 972, 986, 1004, 1037, 1119, 1143, 1275, 1285]}, "(0, ζ, 0)": {"ζ = 0": [0, 0, 0, 70, 74, 99, 100, 105, 115, 117, 118, 128, 129, 144, 150, 155, 156, 165, 171, 187, 202, 203, 206, 207, 219, 227, 229, 250, 250, 266, 290, 310, 327, 346, 375, 396, 428, 436, 451, 462, 490, 514, 558, 564, 579, 589, 619, 624, 633, 641, 648, 650, 761, 848, 884, 898, 903, 937, 953, 994, 1033, 1034, 1103, 1124, 1275, 1304], "ζ = 1/4*": [34, 38, 68, 73, 79, 95, 102, 111, 115, 118, 124, 128, 133, 141, 143, 155, 156, 163, 171, 188, 194, 201, 203, 208, 216, 229, 240, 247, 259, 267, 281, 310, 316, 337, 378, 397, 427, 435, 448, 462, 493, 517, 552, 567, 578, 589, 621, 626, 632, 641, 648, 649, 764, 823, 893, 896, 915, 938, 951, 995, 1017, 1049, 1104, 1119, 1277, 1304], "ζ = 1/2": [52, 70, 74, 82, 86, 95, 102, 110, 120, 122, 126, 128, 132, 144, 152, 154, 156, 161, 171, 189, 191, 196, 201, 208, 211, 230, 245, 251, 258, 273, 276, 301, 314, 323, 381, 398, 427, 432, 449, 462, 496, 520, 546, 567, 578, 588, 624, 628, 631, 641, 647, 648, 770, 802, 896, 901, 921, 939, 948, 997, 1010, 1054, 1109, 1110, 1280, 1305]}, "(0, 0, ζ)": {"ζ = 0": [0, 0, 0, 70, 74, 98, 99, 105, 115, 117, 118, 128, 137, 144, 151, 154, 156, 165, 171, 192, 198, 202, 206, 207, 215, 228, 229, 250, 266, 290, 298, 314, 318, 327, 375, 395, 428, 439, 450, 462, 490, 513, 558, 565, 579, 589, 618, 624, 629, 641, 647, 650, 781, 845, 848, 898, 914, 953, 993, 994, 1027, 1033, 1118, 1124, 1275, 1282], "ζ = 1/4*": [24, 33, 60, 62, 76, 92, 100, 101, 112, 121, 122, 130, 136, 145, 147, 148, 154, 171, 178, 184, 196, 198, 207, 208, 213, 221, 234, 255, 275, 286, 296, 308, 319, 329, 377, 393, 429, 438, 449, 462, 491, 512, 558, 565, 580, 588, 618, 624, 631, 639, 647, 650, 789, 827, 864, 894, 916, 950, 991, 998, 1027, 1032, 1117, 1125, 1274, 1282], "ζ = 1/2": [45, 45, 63, 64, 81, 93, 103, 104, 113, 123, 123, 133, 136, 140, 141, 147, 149, 166, 181, 189, 191, 192, 208, 208, 211, 220, 244, 252, 284, 289, 293, 297, 320, 329, 379, 391, 429, 438, 448, 461, 493, 511, 559, 565, 582, 587, 618, 624, 635, 635, 648, 650, 805, 807, 874, 888, 919, 946, 991, 1001, 1027, 1031, 1117, 1125, 1273, 1283]}}, "density_of_states": {"bin_width_cm-1": 100, "percent_of_modes": [10, 23, 14, 7, 7, 8, 9, 2, 5, 6, 3, 3, 3, 0]}, "mean_frequency_cm-1": 448, "mean_frequency_by_element_cm-1": {"Zn": 168, "S": 583, "O": 490}, "debye_temperature_of_the_mean_frequency_K": 860, "widest_gap_cm-1": 118, "branch_groups": [{"branches": 36, "range_cm-1": [0, 399], "kinetic_energy_percent": {"O": 54, "Zn": 33, "S": 14}}, {"branches": 3, "range_cm-1": [424, 451], "kinetic_energy_percent": {"O": 93}}, {"branches": 1, "range_cm-1": [459, 464], "kinetic_energy_percent": {"O": 77, "S": 20}}, {"branches": 1, "range_cm-1": [490, 503], "kinetic_energy_percent": {"O": 95}}, {"branches": 1, "range_cm-1": [511, 520], "kinetic_energy_percent": {"O": 97}}, {"branches": 2, "range_cm-1": [544, 567], "kinetic_energy_percent": {"O": 90}}, {"branches": 2, "range_cm-1": [577, 590], "kinetic_energy_percent": {"O": 74, "S": 26}}, {"branches": 6, "range_cm-1": [616, 658], "kinetic_energy_percent": {"O": 77, "S": 21}}, {"branches": 10, "range_cm-1": [743, 1076], "kinetic_energy_percent": {"O": 70, "S": 30}}, {"branches": 2, "range_cm-1": [1088, 1155], "kinetic_energy_percent": {"O": 60, "S": 40}}, {"branches": 2, "range_cm-1": [1273, 1306], "kinetic_energy_percent": {"O": 58, "S": 42}}], "zero_point_energy_meV_per_atom": 83.4, "vibrational_free_energy_meV_per_atom": {"50 K": 83, "100 K": 81, "200 K": 71, "298 K": 55, "600 K": -29, "1000 K": -192}, "vibrational_entropy_J_per_K_mol_atoms": {"50 K": 1.7, "100 K": 5.7, "200 K": 13.2, "298 K": 19.4, "600 K": 33.1, "1000 K": 44.8}, "isochoric_heat_capacity_J_per_K_mol_atoms": {"50 K": 3.5, "100 K": 8.2, "200 K": 13.7, "298 K": 17.1, "600 K": 21.9, "1000 K": 23.7}, "isochoric_specific_heat_at_298_K_J_per_g_K": 0.613, "mean_on_site_force_constant_N_per_m": {"Zn": 146, "S": 934, "O": 327}, "rms_displacement_along_one_axis_at_298_K_Å": {"Zn": 0.102, "S": 0.091, "O": 0.115}, "rms_displacement_along_one_axis_at_0_K_Å": {"Zn": 0.046, "S": 0.045, "O": 0.063}, "rms_displacement_by_axis_at_298_K_Å": {"Zn": {"a": 0.11, "b": 0.096, "c": 0.094}, "S": {"a": 0.094, "b": 0.093, "c": 0.084}, "O": {"a": 0.12, "b": 0.116, "c": 0.107}}}, "ground_state": {"method": "r²SCAN", "program": "dft", "energy_above_hull_meV_per_atom": 99, "magnetic_order": "none"}, "notes_on_the_results": {"notes": ["The zone's boundary is listed only where a wave doubles the cell. The softest mode there has 45% of its kinetic energy on Zn, 37% on O and 18% on S. O moves furthest."]}, "run_times": {"this_property": ["r²SCAN single point, 67 runs (22 atoms, 48 k-points): 18 to 39 s each on 4 vCPUs (Intel Xeon), summing to 34 min.", "r²SCAN single point, 231 runs (44 atoms, 24 k-points): 7 to 42 s each on 16 vCPUs, summing to 81 min.", "r²SCAN DFPT permittivity and Born charges with their ground state (22 atoms, 40 k-points, further k-points of its own for the field's response): 27 s on 16 vCPUs (Intel Xeon).", "phonopy, phonon spectrum and thermal properties from given force constants (22 atoms): 12 s on 4 vCPUs (AMD EPYC).", "phonopy, phonon density of states from given force constants (22 atoms): 5 s on 4 vCPUs (AMD EPYC).", "phonopy, phonon dispersion from given force constants (22 atoms): 1 s on 4 vCPUs (AMD EPYC).", "Together these used 24 vCPU-hours."]}}